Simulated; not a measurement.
{"formula": "WOF3", "space_group": "P2_12_12_1", "property": "magnetic ordering temperature, exchange couplings and magnons", "method": {"name": "r²SCAN+U (U = 3 eV on W) fit to collinear orders' energies, with a classical Monte Carlo", "program": "The DFT code and UppASD 6.0.2", "known_error": "On oxides and fluorides with a U it was mostly too low, and came within a quarter of the measured ordering temperature for 7 of 9 in our first test but only 1 of 11 in a second, where it gave 0.1 to 2 times the measured one, and it was far too high for a ferromagnetic iodide."}, "notes": ["The couplings are from the energies of collinear orders, with the relaxed crystal held. 15 runs were made, in cells of up to 40 atoms. The k-meshes have 24 to 36 points.", "The magnons are from linear spin-wave theory without anisotropy.", "The Curie–Weiss temperature is much rougher than an ordering temperature, and can have the wrong sign where couplings compete.", "A coupling's neighbours are the number of such pairs that an atom of its first site has, on average.", "With the same couplings, quantum spins S would have mean-field and Curie–Weiss temperatures (S + 1)/S times as large as these classical ones.", "With a U the couplings and magnons may still be too strong. Classical spins order too low, which can hide that in the temperature.", "The values leave out spin–orbit coupling.", "The remaining notes are on the crystal's structure and ground state.", "The gap in r²SCAN+U may be too narrow, but a U on Mo or W can also open a gap in a crystal that is really a metal.", "The magnetic orders were compared without spin–orbit coupling, which is strong on W, and can change which is lowest.", "r²SCAN+U can choose the wrong magnetic order, or give one to a crystal that really has none.", "A U can give moments to a compound with one d electron that really has none, as it does the metal SrVO₃, and VO₂, whose ions really pair."], "values": {"neel_temperature_K": 61, "mean_field_temperature_K": 169, "curie_weiss_temperature_K": 142, "model_keeps_the_order": true, "magnon_bandwidth_meV": 167, "fastest_magnon_speed_km_per_s": 10, "slowest_magnon_speed_km_per_s": 2.7, "mean_spins_with_what_they_induce_μB": {"W": 1.0}, "chief_couplings": [{"pair": "W–W", "distance_Å": 3.75, "neighbours": 2, "spins": "parallel", "J_meV": 20.0}, {"pair": "W–W", "distance_Å": 3.91, "neighbours": 2, "spins": "opposed", "J_meV": -1.6}, {"pair": "W–W", "distance_Å": 4.93, "neighbours": 2, "spins": "opposed", "J_meV": -0.15}]}, "structure": {"cell": {"a": 5.103, "b": 5.555, "c": 9.226}, "sites": [["W", "4a", 0.1521, 0.1272, 0.1424], ["O", "4a", 0.0152, 0.3785, 0.2418], ["F", "4a", 0.0286, 0.8982, 0.7407], ["F", "4a", 0.1712, 0.6448, 0.4978], ["F", "4a", 0.2394, 0.1052, 0.5097]], "relaxed_in": "r²SCAN+U (U = 3 eV on W)", "starting_structure": "a calculated one from the Materials Project"}, "ground_state": {"method": "r²SCAN+U", "program": "dft", "energy_above_hull_meV_per_atom": 0, "magnetic_order": "antiferromagnetic"}, "notes_on_the_results": {"notes": ["They are fitted to E = −Σ J e·e over pairs of unit vectors, so a positive J favours parallel spins. There are 7 couplings, out to 5.6 Å, which take in those of longer bonds. Of the couplings, 4 are too small to tell from none, and taken as none. The fit misses the energies by 0.18 meV per spin, where those energies span 43 meV per spin.", "All of one atom's couplings add up to: W +43.6 meV. In such a sum each counts as positive where it favours this order. In the model, parallel spins lie 3.5 meV per spin above this order, with the structure held.", "In the model this order is stable against every small turn, so no spiral, canting or other order lies lower."]}, "run_times": {"this_property": ["r²SCAN+U single point, 4 runs (20 atoms, 36 k-points, spin-polarised): 30 to 41 s each on 4 vCPUs (AMD EPYC), summing to 2.4 min.", "r²SCAN+U single point, 11 runs (40 atoms, spin-polarised): from 19 s (24 k-points) to 60 s (3×3×3 k-mesh) on 16 vCPUs (AMD EPYC), summing to 5.3 min.", "UppASD, classical Heisenberg Monte Carlo temperature scan with the model's ground state and spin waves (4 spins and 12 couplings per cell, supercells of some thousands of spins): 36 s on 16 vCPUs (AMD EPYC).", "Together these used 1.7 vCPU-hours."]}}